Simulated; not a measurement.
{"formula": "Tl2CuAuCl6", "space_group": "I4/mmm", "property": "electric field gradients and quadrupole couplings", "method": {"name": "r²SCAN+rVV10", "program": "dft", "known_error": "These runs use's own PAW data, which differ from the ground state's."}, "notes": ["The gradients are for atoms at rest. Vzz is the tensor's principal value of largest size. A coupling is the size of eQVzz/h, for the isotope's tabulated quadrupole moment Q (Stone, IAEA, INDC(NDS)-0833, 2021). A site's number counts its element's sites in the structure's order.", "Spin–orbit coupling is left out, which can move the gradients at and beside Tl and Au. In our tests it moved some heavy elements' by next to nothing, and Bi's in Bi₂Se₃ by over half.", "We haven't compared a gradient at Tl with measurement, so the known error doesn't cover it.", "The remaining notes are on the crystal's structure and ground state.", "r²SCAN binds monovalent Cu in halides too weakly against divalent Cu and the metal, by 0.3 to 0.5 eV for each Cu atom in our tests against measurement. So it makes the real CuCl, CuBr and CuI unstable, and halides with less Cu too stable.", "The ground state's two gaps alone don't show whether spin–orbit coupling has inverted the bands.", "r²SCAN+rVV10 puts Cu's and Ag's filled d levels too high, so such a compound's gap is typically 1 to 2 eV too narrow, and can close."], "structure": {"cell": {"a": 6.913, "c": 10.37}, "sites": [["Tl", "4d", 0, 0.5, 0.25], ["Cu", "2a", 0, 0, 0], ["Au", "2b", 0, 0, 0.5], ["Cl", "4e", 0, 0, 0.2124], ["Cl", "8h", 0.2589, 0.2589, 0]], "relaxed_in": "r²SCAN+rVV10", "starting_structure": "a calculated one from the Alexandria database"}, "values": {"sites": {"Tl": {"Vzz_1e21_V_per_m2": 1.81, "asymmetry": 0.0}, "Cu": {"Vzz_1e21_V_per_m2": -4.01, "asymmetry": 0.0, "isotope": "63Cu", "quadrupole_coupling_size_MHz": 21.4, "highest_NQR_line_MHz": 10.7}, "Au": {"Vzz_1e21_V_per_m2": -1.92, "asymmetry": 0.0, "Vzz_axis": "along c", "isotope": "197Au", "quadrupole_coupling_size_MHz": 25.4, "highest_NQR_line_MHz": 12.7}, "Cl1": {"Vzz_1e21_V_per_m2": 12.3, "asymmetry": 0.0, "isotope": "35Cl", "quadrupole_coupling_size_MHz": 24.3, "highest_NQR_line_MHz": 12.2}, "Cl2": {"Vzz_1e21_V_per_m2": 24.7, "asymmetry": 0.03, "isotope": "35Cl", "quadrupole_coupling_size_MHz": 48.8, "highest_NQR_line_MHz": 24.4}}}, "ground_state": {"method": "r²SCAN+rVV10", "program": "dft", "energy_above_hull_meV_per_atom": 6, "magnetic_order": "none"}, "notes_on_the_results": {"notes": ["By Löwdin's projections in the DFT code, Au's d orbitals hold 9.38 electrons, and dxy + dx²−y² − (dxz + dyz)/2 − dz² is −0.46, with z along the axis of Vzz. These counts move charge from anions to cations, so they compare only between sites with like neighbours, and to about 0.03 electron. A positive imbalance makes Vzz more positive, but uneven p orbitals, which aren't counted, often outweigh it.", "The gradient at Au is less sure than the known error says. Those of linear gold(I) were 11 to 38% too small, and those of square-planar gold(III) up to 1.9 mm/s off, most of all where the measured one is near zero."]}, "run_times": {"this_property": ["r²SCAN+rVV10 single point with electric field gradients (10 atoms, 7×7×7 k-mesh): 29 s on 4 vCPUs (Intel Xeon).", "r²SCAN+rVV10 single point (10 atoms, 7×7×7 k-mesh): 38 s on 4 vCPUs (Intel Xeon).", "Together these used 4.5 vCPU-minutes."]}}